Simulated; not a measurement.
{"formula": "Ru", "space_group": "R-3m", "property": "plasma frequency and Fermi velocity", "method": {"name": "r²SCAN", "program": "The DFT code and BoltzTraP2 26.3.1", "known_error": "In our tests on 28 metals, its plasma frequencies missed the measured ones by 13% in the median and were mostly too high, most of all in the magnets Fe and FeSn, at 1.7 and 2.6 times the measured."}, "notes": ["BoltzTraP2 interpolated the bands from 1344 irreducible k-points. The sums over the Fermi surface are at 300 K, without spin–orbit coupling. The plasma frequency is Drude's, unscreened. All electrons are taken to have one mean free path λ, which isn't calculated. Correlations that make electrons heavier are left out."], "structure": {"cell": {"a": 2.7, "c": 19.29}, "sites": [["Ru", "3a", 0, 0, 0], ["Ru", "6c", 0, 0, 0.2206]], "relaxed_in": "r²SCAN", "starting_structure": "a calculated one from the Open Quantum Materials Database"}, "values": {"plasma_frequency_eV": 7.67, "rms_fermi_velocity_1e5_m_per_s": 6.08, "resistivity_times_mean_free_path_1e-16_ohm_m2": 5.53, "lowest_plasma_frequency_eV": 5.28, "highest_plasma_frequency_eV": 8.61, "resistivity_times_mean_free_path_along_best_axis_1e-16_ohm_m2": 4.55, "resistivity_times_mean_free_path_along_worst_axis_1e-16_ohm_m2": 9.69}, "measured": ["Measured on Ru (P63/mmc): product of resistivity and mean free path 5.06 10⁻¹⁶ Ω m² (film, by Fuchs' model, Fuchs-Sondheimer fit of resistivity against thickness)."], "ground_state": {"method": "r²SCAN", "program": "dft", "energy_above_hull_meV_per_atom": 42, "magnetic_order": "none"}, "notes_on_the_results": {"notes": ["The plasma frequency is 8.61 eV in the ab plane and 5.28 along c, with a root mean square of 7.67. On their own k-mesh, these sums have 0.82 states per eV and atom at the Fermi level.", "The resistivity times λ is 4.55 × 10⁻¹⁶ Ω m² in the ab plane and 9.69 along c, with a harmonic mean of 5.53.", "The remaining notes are on the crystal's structure and ground state.", "Another structure of this formula, a measured one (COD 9017842) in space group P6_3/mmc, lies 41 meV per atom below the crystal."]}, "run_times": {"this_property": ["r²SCAN single point with band energies, 5 runs (3 atoms, 1,058 k-points): from 8 s (bands at 264 k-points) to 31 s (bands at 1,344 k-points) on 4 vCPUs (AMD EPYC), summing to 76 s.", "BoltzTraP2, band interpolation and Boltzmann transport, 3 runs (3 atoms, 7 bands): from 13 s (264 irreducible k-points) to 19 s (1,344 irreducible k-points) on 4 vCPUs (AMD EPYC), summing to 46 s.", "Together these used 8.1 vCPU-minutes."]}}